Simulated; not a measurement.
{"formula": "Cd3ZnTe4", "space_group": "I-42m", "property": "point defect", "of": {"defect": "Li on Cd's site", "site": ["Cd", "2a", 0, 0, 0]}, "method": {"name": "HSE06 supercell at one k-point, with the atoms held where r²SCAN+rVV10 left them after a search in PBEsol, and corrected for its size", "program": "VASP 6.6.1, with our DFT code for the band gap and the permittivities, and pydefect 0.10.1 for the correction", "known_error": "Only two deep acceptors' levels were checked, which were 0.06 and 0.13 eV deeper than measured."}, "notes": ["Charges from +1 to −1 were calculated, in a supercell of 48 atoms whose images lie 12.0 Å apart. There, at one mean-value k-point, away from Γ, VASP relaxed seven defect structures with PBEsol, and then, with r²SCAN+rVV10, the best at each charge that the defect held. A relaxation stops, often at its first step in the second functional, once it is predicted to gain under 4 meV more in the first or 8 meV in the second, and that gain is counted. One that runs out of steps may have up to 50 meV left. The size correction (after Kumagai and Oba) uses a static permittivity of 10.4 to 10.5 by axis. Of two sites it is on the one that is lowest at a charge of −1, by 0.03 eV in PBEsol. Its other charges were started only there, and on another site its levels may differ.", "Only the nearest neighbours are listed, so longer bonds may be left out.", "A shallow level's depth isn't the hybrid's own, since the model takes its mass and permittivity from the study in r²SCAN.", "The remaining notes are on the crystal's structure and ground state.", "The gap in r²SCAN+rVV10 is typically 20 to 30% too narrow, by our tests.", "With spin–orbit coupling a gap in r²SCAN+rVV10 is usually too narrow, so it needn't be nearer the real one than the gap without."], "caution": "Some of these results are doubtful; see the notes after them.", "structure": {"cell": {"a": 6.409, "c": 12.79}, "sites": [["Cd", "2a", 0, 0, 0], ["Cd", "4d", 0, 0.5, 0.25], ["Zn", "2b", 0, 0, 0.5], ["Te", "8i", 0.2377, 0.2377, 0.3803]], "relaxed_in": "r²SCAN+rVV10", "starting_structure": "a calculated one from the Alexandria database"}, "values": {"host_band_gap_eV": 1.71, "stable_charges": [0, -1], "transition_levels": [{"charges": "0/-1", "above_valence_band_eV": 0.06, "below_conduction_band_eV": 1.65, "kind": "shallow acceptor"}]}, "ground_state": {"method": "r²SCAN+rVV10", "program": "our DFT code", "energy_above_hull_meV_per_atom": 4, "magnetic_order": "none"}, "notes_on_the_results": {"notes": ["VASP then ran HSE06 on two of the defect's structures and on the perfect cell, with the atoms held. Those are the states that were stable in r²SCAN or might become so, and the hybrid hasn't tested any other charge. The valence-band top is the perfect cell's highest level, moved by r²SCAN's step from its k-point to the true top, and the gap of 1.7 eV is HSE06's by our DFT code. These values leave out spin–orbit coupling, which narrows the ground state's gap by 0.27 eV.", "As the Fermi level rises through the gap, the defect's charge goes from 0 to −1. (0/−1) is shallow: no deeper state of its hole was found, and a hydrogen-like model with a calculated band mass of 0.5 free-electron masses binds it by roughly 0.062 eV. No positive state was found to be stable in the gap.", "Counting from the valence-band top, the study from r²SCAN+rVV10's energies, in the same gap, has (0/−1) shallow, about 0.062 eV from the valence-band top by a hydrogen-like model.", "At a charge of −1, it has 4 Te at 2.74 Å, where Cd had 4 Te at 2.83 Å.", "In HSE06 some of the charge is in a band at a charge of 0, so that state is left out.", "These further numbers aren't settled. A state at a charge of 0 isn't counted, since some of the charge is in a band. If it is counted, then by HSE06's own states, at 0 and −1, (0/−1) lies 0.15 eV above the valence-band top. The energy of so spread a hole depends on the cell. At its one k-point, the perfect crystal's highest filled level lies 0.11 eV below the valence-band top, and the hole gains up to 0.08 eV by exchange with itself."]}, "run_times": {"this_property": ["Our DFT code, r²SCAN single point, 2 runs (8 atoms): 5 s (32 k-points) and 12 s (147 k-points) on 4 vCPUs (Intel Xeon).", "Our DFT code, r²SCAN single point with band energies, 3 runs (8 atoms): from 6 s (32 k-points, bands at 3 k-points) to 19 s (32 k-points, bands at 39 k-points) on 4 vCPUs, summing to 40 s.", "Our DFT code, HSE06 single point (8 atoms, 75 k-points): 46 s on 16 vCPUs (Intel Xeon).", "Our DFT code, r²SCAN DFPT Γ-point phonons, permittivity and Born charges with their ground state (8 atoms, 5×5×5 k-mesh, 7×7×7 k-mesh for the density and further k-points of its own for the field's response): 4.1 min on 4 vCPUs (Intel Xeon 6975P-C).", "pydefect, finite-size charge corrections, 7 runs: 2 to 4 s each on 4 vCPUs, summing to 22 s.", "Its runs, timed or not, include those on the perfect crystal, and the semilocal search for the defect's structures."]}}